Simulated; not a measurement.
{"formula": "InP0.622As0.378", "space_group": "F-43m", "property": "random alloy", "of": {"alloy": "InP1-xAsx", "x": 0.378}, "method": {"name": "r²SCAN+rVV10 on a special quasirandom cell of 90 atoms, at 0 K and without the entropy of mixing; the gap is HSE06's without spin–orbit coupling, self-consistent on one k-point, plus what a dense mesh adds in the end members, and with degenerate band edges averaged", "program": "The DFT code, and icet 4.0 for the arrangement", "known_error": "In our tests on 14 alloys of tetrahedral semiconductors, the gap (with spin–orbit coupling, where that was calculated) was on average 0.2 eV narrower than the measured one (mostly at low temperature); outside the nitrides the bowing was on average 0.1 eV off, and usually too small; and six alloys' interaction parameters lay on average 0.03 eV from those fitted to phase diagrams, usually above."}, "notes": ["The distances are means over each shared site's 4 nearest atoms.", "Our list of phases has no other structure of this formula, so none was compared."], "values": {"band_gap_eV": 1.02, "band_gap_with_spin_orbit_eV": 0.96, "gap_type": "direct", "valence_top_at": "Γ", "conduction_bottom_at": "Γ", "bowing_at_this_x_eV": 0.1, "end_members_gaps_in_this_structure_eV": {"InP": 1.42, "InAs": 0.43}, "mixing_energy_meV_per_atom": 3.7, "interaction_parameter_eV_per_shared_site": 0.032, "formation_energy_eV_per_atom": -0.352, "density_g_per_cm3": 5.1, "volume_Å3_per_atom": 26.45, "volume_above_vegards_law_percent": -0.1, "mean_nearest_neighbour_distances_Å": {"In–P": 2.56, "In–As": 2.62}}, "structure": {"cell": {"a": 5.959}, "sites": [["In", "4a", 0, 0, 0], [{"P": 0.622, "As": 0.378}, "4c", 0.25, 0.25, 0.25]], "relaxed_in": "r²SCAN+rVV10", "starting_structure": "one between the relaxed InP and InAs, both begun in the structure of InP, which is a measured one from the Crystallography Open Database"}, "ground_state": {"method": "r²SCAN+rVV10", "program": "dft", "energy_above_hull_meV_per_atom": 4}, "notes_on_the_results": {"notes": ["The gap with spin–orbit coupling is HSE06's, less the 0.06 eV that the coupling takes from r²SCAN+rVV10's gap in this cell.", "The structure is the supercell's average, in InP's symmetry, and the atoms lie up to 0.10 Å from its sites. A learned potential took the relaxation's first steps, and DFT finished it.", "The formation energy is relative to fcc In, grey As and black P (measured enthalpies start from red P or else from white P, which lies higher)."]}, "run_times": {"this_property": ["r²SCAN+rVV10 single point, 8 runs (2 atoms): from 2 s (9×9×9 k-mesh) to 17 s (360 k-points) on 4 vCPUs, summing to 39 s.", "r²SCAN+rVV10 relaxation, 2 runs (2 atoms, 4 steps): 5 s (6×6×6 k-mesh) and 9 s (12×12×12 k-mesh) on 4 vCPUs.", "r²SCAN+rVV10 relaxation (90 atoms, 2×2×2 k-mesh, 4 steps): 17 min on 16 vCPUs (Intel Xeon).", "r²SCAN+rVV10 single point with band energies, 7 runs (2 atoms): from 2 s (6×6×6 k-mesh, bands at 45 k-points) to 9 s (45 k-points, bands at 3 k-points) on 4 vCPUs, summing to 33 s.", "r²SCAN+rVV10 single point with band energies (90 atoms, 1 k-point, bands at 5 k-points): 2.8 min on 16 vCPUs (AMD EPYC).", "The learned potential PET-MAD, first guess at the structure, which DFT may not use (2 atoms): 12 s on 4 vCPUs (AMD EPYC).", "The learned potential PET-MAD, relaxations of the shaken end members, with the choice of their supercell (90 atoms): 77 s on 4 vCPUs (AMD EPYC).", "HSE06 single point with band energies, 4 runs (2 atoms, bands at 3 k-points): from 11 s (7×7×7 k-mesh) to 17 s (45 k-points) on 16 vCPUs, summing to 51 s.", "icet and the learned potential PET-MAD, search for a special quasirandom structure, and its relaxation to start DFT from (90 atoms): 48 s on 4 vCPUs (AMD EPYC).", "r²SCAN+rVV10+SOC single point with band energies, 2 runs (2 atoms, 45 k-points, bands at 3 k-points): 5 to 7 s each on 4 vCPUs (AMD EPYC).", "r²SCAN+rVV10+SOC single point with band energies (90 atoms, 1 k-point, bands at 1 k-point): 7.4 min on 32 vCPUs (AMD EPYC).", "HSE06 single point with unfolded bands (90 atoms, 1 k-point, bands at 2 k-points): 14 min on 32 vCPUs (AMD EPYC).", "Together these used 17 vCPU-hours.", "Its runs, timed or not, include those on its pure end members."]}}